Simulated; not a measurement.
{"formula": "PdGe14Si17", "space_group": "Pm", "property": "orbital make-up of the electronic states", "method": {"name": "r²SCAN, with Löwdin's projections of the states", "program": "our DFT code", "known_error": "In our tests on 61 crystals, our DFT code and VASP agreed within 0.05 eV on a centre and 1 point on a share nine times in ten, but another choice of orbitals often changes a share by 10 to 60% of itself, and typically moves a centre by 0.1 eV, or by 0.3 for an early metal's d and 0.7 for a metal's p."}, "notes": ["Our DFT code projects the states on free atoms' orbitals, made orthogonal by Löwdin's method, and our own script averages over energy, so counts and shares are approximate.", "A shell's centre is the mean energy of the middle 80% of its filled states, over all its element's atoms, and its marks are the means around their 10% and 90% points. Its count includes its share of the bonds, so a formally empty shell has one too.", "Energies are from the Fermi level, and states are counted down to −12 eV, or −17 for Ge 4s, Ge 4p and Si 3p. A shell may have gaps between its marks, so its centre is a mean and needn't be a level. Weight in a distant band can pull a mark far out, and the centre too.", "Densities of states are of both spins, and are converged to about 5%, except beside narrow peaks and in dips. Those at the Fermi level are averaged over about 0.1 eV, so beside a steep edge they take in its tail.", "The rest of the states lies in shells that aren't named, such as most elements' outer s, or in no orbital, as between the atoms. Most metals' empty p shells aren't projected on, so their neighbours' counts and shares take in part of that weight."], "values": {"filled_shells": {"Pd 4d": {"electrons_per_atom": 9.2, "centre_eV": -3.93, "lower_mark_eV": -5.4, "upper_mark_eV": -2.3}, "Ge 4s": {"electrons_per_atom": 1.3, "centre_eV": -9.38, "lower_mark_eV": -12.0, "upper_mark_eV": -5.0}, "Ge 4p": {"electrons_per_atom": 2.7, "centre_eV": -3.76, "lower_mark_eV": -8.9, "upper_mark_eV": -1.4}, "Si 3p": {"electrons_per_atom": 2.7, "centre_eV": -3.98, "lower_mark_eV": -9.0, "upper_mark_eV": -1.5}}, "states_at_the_fermi_level_per_eV_per_atom": 0.092, "mean_states_per_eV_per_atom_in_ranges_from_the_fermi_level": {"−1.5 to 0 eV": 0.2, "−0.3 to 0 eV": 0.078, "0 to 0.3 eV": 0.088, "0 to 1.5 eV": 0.17}, "shares_at_the_fermi_level_percent": {"Si 3p": 45, "Ge 4p": 28, "Pd 4d": 10, "Ge 4s": 5, "the rest": 12}, "states_at_the_fermi_level_per_eV_per_atom_of_its_element": {"Pd 4d": 0.3, "Ge 4s": 0.011, "Ge 4p": 0.058, "Si 3p": 0.077}}, "structure": {"cell": {"a": 5.557, "b": 3.911, "c": 31.128, "beta": 90.86}, "sites": [["Pd", "1a", 0.0149, 0, 0.0057], ["Ge", "1a", -0.0265, 0, 0.1229], ["Ge", "1a", -0.0029, 0, 0.3761], ["Ge", "1a", 0.7415, 0, 0.311], ["Ge", "1a", 0.7634, 0, 0.5639], ["Ge", "1a", 1.029, 0, 0.8782], ["Ge", "1b", 0.2258, 0.5, 0.2472], ["Ge", "1b", 0.247, 0.5, 0.4989], ["Ge", "1b", 0.2683, 0.5, 0.7491], ["Ge", "1b", 0.2555, 0.5, 0.9935], ["Ge", "1b", 0.2905, 0.5, 0.8767], ["Ge", "1b", 0.4814, 0.5, 0.312], ["Ge", "1b", 0.5015, 0.5, 0.5639], ["Ge", "1b", 0.4746, 0.5, 0.0629], ["Ge", "1b", 0.5345, 0.5, 0.8123], ["Si", "1a", 0.0164, 0, 0.6276], ["Si", "1a", 0.7878, 0, 0.9431], ["Si", "1a", 0.7202, 0, 0.1857], ["Si", "1a", 0.7427, 0, 0.4382], ["Si", "1a", 0.7646, 0, 0.6884], ["Si", "1a", 0.7179, 0, 0.0594], ["Si", "1a", 0.7839, 0, 0.8133], ["Si", "1a", 1.0174, 0, 0.7505], ["Si", "1a", 0.9758, 0, 0.2469], ["Si", "1a", 0.9966, 0, 0.4995], ["Si", "1b", 0.259, 0.5, 0.627], ["Si", "1b", 0.2224, 0.5, 0.1246], ["Si", "1b", 0.247, 0.5, 0.376], ["Si", "1b", 0.4792, 0.5, 0.1851], ["Si", "1b", 0.5212, 0.5, 0.6872], ["Si", "1b", 0.5013, 0.5, 0.4371], ["Si", "1b", 0.55, 0.5, 0.9385]], "relaxed_in": "r²SCAN", "starting_structure": "a calculated one from the Open Quantum Materials Database"}, "ground_state": {"method": "r²SCAN", "program": "our DFT code", "energy_above_hull_meV_per_atom": 62, "magnetic_order": "none"}, "notes_on_the_results": {"notes": ["Within 1.5 eV of the Fermi level the density of states, per eV and atom and averaged over about 0.1 eV, is highest (0.42) at the lower end of that range. Within 1.5 eV of the Fermi level it is lowest (0.056) at +0.40 eV."]}, "run_times": {"this_property": ["Our DFT code, r²SCAN single point with density of states (32 atoms, 189 k-points, 612-point k-mesh for the density of states): 5.6 min on 16 vCPUs (AMD EPYC)."]}}